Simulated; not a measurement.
{"formula": "P4N4Br8", "space_group": "P4_2/n", "property": "spin–orbit splittings at the band edges", "method": {"name": "r²SCAN with spin–orbit coupling", "program": "dft", "known_error": "In our tests on 11 semiconductors with no atom heavier than tellurium, r²SCAN's split-off energies were typically 5% under the measured ones (in Carrier and Wei, arXiv:cond-mat/0403409), while its gaps are usually too narrow, and its spin splittings have had only one test against measurement (Sakano et al., arXiv:1205.3005)."}, "notes": ["The bands, and so the gap, were made self-consistent with spin–orbit coupling, with no atom moved.", "The crystal has an inversion, which with time reversal keeps every level twofold, so no band's spins are split.", "Coordinates of k are in the reciprocal axes of the conventional cell.", "The remaining notes are on the crystal's structure and ground state.", "In a crystal of molecules, the gap in r²SCAN+rVV10 was typically 35 to 45% narrower than by G₀W₀ in our tests."], "structure": {"origin_choice": 2, "cell": {"a": 11.167, "c": 6.183}, "sites": [["P", "8g", 0.0801, 0.2043, 0.1921], ["N", "8g", 0.1168, 0.3403, 0.1673], ["Br", "8g", 0.0548, 0.14, 0.862], ["Br", "8g", 0.0985, 0.8078, 0.6632]], "relaxed_in": "r²SCAN+rVV10", "starting_structure": "a measured one from the Crystallography Open Database"}, "values": {"r²SCAN_gap_without_the_coupling_eV": 3.49, "r²SCAN_gap_with_the_coupling_eV": 3.48, "valence_top_at": "near k = (0.5, 0.42, 0)", "conduction_bottom_at": "near k = (0, 0, 0.33)", "valence_spin_splitting_meV": 0, "valence_spin_splitting_coefficient_α_eV_Å": 0, "conduction_spin_splitting_meV": 0, "conduction_spin_splitting_coefficient_α_eV_Å": 0}, "ground_state": {"method": "r²SCAN+rVV10", "program": "dft", "energy_above_hull_meV_per_atom": 0, "magnetic_order": "none"}, "notes_on_the_results": {"notes": ["Without the coupling, neither edge is a threefold level that lies clear of the other bands, so no split-off energy is given."]}, "run_times": {"this_property": ["r²SCAN single point (32 atoms, 12 k-points): 18 s on 4 vCPUs (AMD EPYC).", "r²SCAN single point (32 atoms, 54 k-points): 6 s on 16 vCPUs (AMD EPYC).", "r²SCAN single point with band energies, 2 runs (32 atoms, 12 k-points): 11 s (bands at 20 k-points) and 15 s (bands at 35 k-points) on 16 vCPUs (AMD EPYC).", "r²SCAN+SOC single point with band energies (32 atoms, 12 k-points, with a search for the band edges over many further k-points): 25 s on 16 vCPUs (AMD EPYC).", "Together these used 16 vCPU-minutes."]}}